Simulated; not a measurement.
{"formula": "Sr6FeTi3O14", "space_group": "P4mm", "property": "Bader charges", "method": {"name": "r²SCAN+U (U = 2.5 eV on Fe and 1.4 eV on Ti), with Bader's analysis of the density", "program": "our DFT code", "known_error": "In our tests on over 100 crystals, our DFT code's and VASP's mean charges of an element differed by 0.01 e in the median, and by about 0.3 e at most, in perchlorates, where our DFT code's match a calculation with all the electrons."}, "notes": ["Sites are numbered by element in the order of the structure's list, and are given only where an element's atoms differ by 0.05 e or more.", "A Bader charge is not an oxidation state: in a salt it's usually smaller, and in an alloy it also counts how the atoms share the space.", "Our own script averages the atoms' charges, and gives any maximum of the density on a bond between two like atoms of a non-metal or metalloid to those atoms.", "Electrons between the atoms, as in an electride, count as an atom's unless the density has a maximum there.", "The remaining notes are on the crystal's structure and ground state.", "r²SCAN+U can choose the wrong magnetic order, or give one to a crystal that really has none."], "caution": "The crystal's structure or ground state is in some doubt; see the notes after the results.", "structure": {"cell": {"a": 3.899, "c": 20.251}, "sites": [["Sr", "1a", 0, 0, 0], ["Sr", "1a", 0, 0, 0.1857], ["Sr", "1a", 0, 0, 0.3716], ["Sr", "1b", 0.5, 0.5, 0.5039], ["Sr", "1b", 0.5, 0.5, 0.6816], ["Sr", "1b", 0.5, 0.5, 0.8681], ["Fe", "1a", 0, 0, 0.588], ["Ti", "1a", 0, 0, 0.781], ["Ti", "1b", 0.5, 0.5, 0.0876], ["Ti", "1b", 0.5, 0.5, 0.284], ["O", "1a", 0, 0, 0.4934], ["O", "1a", 0, 0, 0.6827], ["O", "1a", 0, 0, 0.8773], ["O", "1b", 0.5, 0.5, 0.1856], ["O", "1b", 0.5, 0.5, 0.3803], ["O", "1b", 0.5, 0.5, 0.9908], ["O", "2c", 0.5, 0, 0.0888], ["O", "2c", 0.5, 0, 0.2825], ["O", "2c", 0.5, 0, 0.5891], ["O", "2c", 0.5, 0, 0.7798]], "relaxed_in": "r²SCAN+U (U = 2.5 eV on Fe and 1.4 eV on Ti)", "starting_structure": "a calculated one from the Materials Project"}, "values": {"mean_charges_e": {"Sr": 1.61, "Fe": 1.95, "Ti": 2.37, "O": -1.33}, "charges_of_unlike_sites_e": {"O1": -1.3, "O2": -1.27, "O3": -1.4, "O4": -1.35, "O5": -1.41, "O6": -1.41, "O7": -1.34, "O8": -1.35, "O9": -1.24, "O10": -1.34}, "mean_basin_volumes_Å3": {"Sr": 16.0, "Fe": 6.7, "Ti": 6.6, "O": 13.2}}, "ground_state": {"method": "r²SCAN+U", "program": "our DFT code", "energy_above_hull_meV_per_atom": 3, "magnetic_order": "ferromagnetic", "kind_of_order_is_decided_in_this_method": false}, "notes_on_the_results": {"notes": ["The remaining notes are on the crystal's structure and ground state.", "The magnetic order is undecided, since the lowest states are too close to rank with confidence.", "The Fe ions lie on a symmetry axis and, by a rough count from the net moment, may have their d level partly filled, and no run started from a Jahn–Teller distortion that alternates from ion to ion. So r²SCAN+U could have missed a gap that needs such a distortion, or an order of the orbitals or charges.", "The crystal comes out as a metal with its U, which suits insulators: a U favours moments, and an order of charges or orbitals that would open a gap can be missed."]}, "run_times": {"this_property": ["Our DFT code, r²SCAN+U single point with Bader charges (24 atoms, 512 k-points, spin-polarised): 99 s on 16 vCPUs (AMD EPYC)."]}}